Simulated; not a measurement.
{"formula": "Zr2TlC", "space_group": "P6_3/mmc", "property": "Raman spectrum", "method": {"name": "harmonic modes at Γ, from force constants by perturbation theory in r²SCAN", "program": "The DFT code, with our own scripts for the modes and their symmetries", "known_error": "In our tests on 8 metals, half of 23 measured Raman lines were met within 2.1%, but three were 13 to 15% off."}, "notes": ["The lines' areas aren't calculated.", "The k-points can move a metal's low modes far: in our tests a denser mesh raised one by half in one metal, and made a large imaginary one real in another.", "The vibrations are calculated without spin–orbit coupling, which can shift them with such heavy atoms."], "caution": "Some of these results are doubtful; see the notes after them.", "values": {"lines_allowed_by_symmetry": 4, "strongest_line_cm-1": null, "strongest_line_percent_of_area": null, "strongest_line_efficiency_1e-9_per_cm_per_sr": null, "total_efficiency_1e-9_per_cm_per_sr": null, "lines": [{"frequency_cm-1": 46, "symmetry": "E2g", "kinetic_energy_and_motion": "Tl 100%"}, {"frequency_cm-1": 176, "symmetry": "E2g", "kinetic_energy_and_motion": "Zr 100%"}, {"frequency_cm-1": 177, "symmetry": "E1g", "kinetic_energy_and_motion": "Zr 100%"}, {"frequency_cm-1": 260, "symmetry": "A1g", "kinetic_energy_and_motion": "Zr 100%"}], "optical_modes_by_where_symmetry_allows_them": {"Raman": "A1g + E1g + 2E2g", "infrared": "2A2u + 2E1u", "neither Raman nor infrared": "2B1g + 2B2u + 2E2u"}}, "structure": {"cell": {"a": 3.38, "c": 14.995}, "sites": [["Zr", "4f", "1/3", "2/3", 0.5819], ["Tl", "2c", "1/3", "2/3", 0.25], ["C", "2a", 0, 0, 0]], "relaxed_in": "r²SCAN", "starting_structure": "a calculated one from the Materials Project"}, "ground_state": {"method": "r²SCAN", "program": "dft", "energy_above_hull_meV_per_atom": 0, "magnetic_order": "none"}, "notes_on_the_results": {"notes": ["In r²SCAN the crystal has no gap, so any laser would be in resonance.", "A separate calculation of its harmonic spectrum, by frozen waves, found no imaginary mode at its own wavevectors."]}, "run_times": {"this_property": ["r²SCAN DFPT Γ-point phonons with their ground state (8 atoms, 900 k-points): 2.4 min on 16 vCPUs (AMD EPYC)."]}}